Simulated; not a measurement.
{"formula": "AuSn3Te4", "space_group": "R3m", "property": "optical response and colour of a metal", "method": {"name": "r²SCAN+rVV10", "program": "dft", "known_error": "In our tests on 21 metals, its reflectance near 633 nm missed the measured one by 4 percentage points in the median, but by 19 to 28 in copper, TiN and AuAl₂, and in an earlier test by 38 in VN."}, "notes": ["The spectrum is that of independent particles, without local fields or spin–orbit coupling. The free electrons' damping isn't calculated, but taken as 0.1 eV. The transitions between bands are smeared by 0.1 eV, and their lifetimes, which would smooth peaks and dips, are left out.", "A reflectance is a flat surface's at normal incidence, and the colour is that of its mirror reflection in daylight. They and ε are means over polarisations. The film is free-standing and has that mean ε, and the sunlight is AM1.5G. The sphere is far smaller than the wavelength, and a value for a range is a mean over photon energy. The dip is the lowest clear local minimum from 390 to 750 nm, and its place is only rough.", "The lowest plasmon is taken as the first energy at which ε₁ rises through zero with an ε₂ under 2, or under 5 if that zero is sharp. The strongest peak of energy loss can lie far higher. Over 8 eV ε₁ often grazes zero, so the plasmon can be many eV wide, and another zero could have counted. Its energy hasn't been tested against measurement."], "values": {"unscreened_plasma_energy_of_free_electrons_eV": 2.26, "least_unscreened_plasma_energy_over_polarisations_eV": 1.85, "polarisation_of_plasmon_and_onset": "across c", "lowest_plasmon_eV": 14.33, "interband_onset_eV": null, "reflectance_percent": {"450 nm": 59, "550 nm": 62, "633 nm": 61, "650 nm": 60}, "permittivity_at_633_nm": {"ε1": 12, "ε2": 39}, "dip_in_reflectance": {"wavelength_nm": 440, "reflectance_percent": 59}, "interband_ε2": {"0.5 eV": 38, "0.75 eV": 27, "1 eV": 9.5, "1.25 eV": 16, "1.5 eV": 24, "2 eV": 40, "3 eV": 19, "5 eV": 4.5}, "colour_CIELAB": {"L*": 83, "a*": -1, "b*": 2, "C*": 2}, "sunlight_absorbed_by_an_opaque_piece_percent": 44, "daylight_through_a_10_nm_film_percent": 13, "width_of_hyperbolic_range_eV": 0.0, "absorption_of_a_small_sphere_in_water_um2_per_um3": {"400 to 700 nm": 11, "700 to 1350 nm": 3.0}, "mean_interband_ε2_from_800_to_2500_nm": 21}, "structure": {"cell": {"a": 4.353, "c": 45.352}, "sites": [["Au", "3a", 0, 0, 0], ["Sn", "3a", 0, 0, 0.1807], ["Sn", "3a", 0, 0, 0.5988], ["Sn", "3a", 0, 0, 0.7612], ["Te", "3a", 0, 0, 0.059], ["Te", "3a", 0, 0, 0.3083], ["Te", "3a", 0, 0, 0.4769], ["Te", "3a", 0, 0, 0.8936]], "relaxed_in": "r²SCAN+rVV10", "starting_structure": "a calculated one from the Alexandria database"}, "ground_state": {"method": "r²SCAN+rVV10", "program": "dft", "energy_above_hull_meV_per_atom": 47, "magnetic_order": "none"}, "notes_on_the_results": {"notes": ["The free electrons' plasma energy is 2.26 eV (2.4 across c and 1.9 along c). The plasmon is given for light polarised across c, where the crystal conducts best. That polarisation's ε₁ first rises through zero at 0.50 eV, but with an ε₂ of 50 that is too damped to count as a plasmon. The lowest zero that is sharp, or has little loss, is the plasmon at 14.33 eV.", "Up to 8 eV, the mean ε₂ of the transitions between bands has local peaks of 40 at 2.0 eV and 5.6 at 6.2 eV. For light polarised across c, the ε₂ of the transitions between bands is already over 1 at 0.3 eV, the lowest energy that is looked at, so no onset is given. A clear window, in which it stays under 1 just above the plasmon, is looked for only where the plasmon lies under 5 eV.", "Between 0.5 and 5 eV, a small sphere of it in water absorbs with its most prominent peak at 4.72 eV, where its cross-section for each volume is 114 μm² per μm³ and ε is −4.3 + 3.9i for the polarisation that absorbs most. The sphere's plasmon needs ε₁ near −3.5 and a small ε₂.", "From 2.05 eV to 2.41 eV, ε₁ is negative for one polarisation and positive for another, and that is the widest of several such stretches. But to count as hyperbolic it has to be larger in size than ε₂ in both, and no such range is 0.05 eV wide. Within that stretch it comes nearest at 2.16 eV, where ε is −6.8 + 31i across c and 8.4 + 40i along c."]}, "run_times": {"this_property": ["r²SCAN+rVV10 single point with independent-particle optics (8 atoms, 256 k-points, 130 bands, k·p interpolation between the k-points): 83 s on 4 vCPUs (AMD EPYC)."]}}